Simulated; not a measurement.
{"formula": "Mg2Rh4GaSn", "space_group": "P4/mmm", "property": "electric field gradients and quadrupole couplings", "method": {"name": "r²SCAN", "program": "dft", "known_error": "In our tests on 74 crystals, 83 quadrupole couplings of various elements lay typically 10% from the measured ones, and within 25% four times in five, though small ones can be far off."}, "notes": ["The gradients are for atoms at rest. Vzz is the tensor's principal value of largest size. A coupling is the size of eQVzz/h, for the isotope's tabulated quadrupole moment Q (Stone, IAEA, INDC(NDS)-0833, 2021). A site's number counts its element's sites in the structure's order.", "Spin–orbit coupling is left out, which can move the gradients at and beside Sn. In our tests it moved some heavy elements' by next to nothing, and Bi's in Bi₂Se₃ by over half."], "caution": "Some of these results are doubtful; see the notes after them.", "values": {"sites": {"Mg1": {"Vzz_1e21_V_per_m2": -0.11, "asymmetry": 0.0, "isotope": "25Mg", "quadrupole_coupling_size_MHz": 0.543, "highest_NQR_line_MHz": 0.163}, "Mg2": {"Vzz_1e21_V_per_m2": 0.12, "asymmetry": 0.0, "isotope": "25Mg", "quadrupole_coupling_size_MHz": 0.581, "highest_NQR_line_MHz": 0.174}, "Rh": {"Vzz_1e21_V_per_m2": -1.22, "asymmetry": 0.59}, "Ga": {"Vzz_1e21_V_per_m2": -0.27, "asymmetry": 0.0, "Vzz_axis": "along c", "isotope": "69Ga", "quadrupole_coupling_size_MHz": 1.14, "highest_NQR_line_MHz": 0.568}, "Sn": {"Vzz_1e21_V_per_m2": 0.75, "asymmetry": 0.0}}}, "structure": {"cell": {"a": 4.361, "c": 6.174}, "sites": [["Mg", "1a", 0, 0, 0], ["Mg", "1d", 0.5, 0.5, 0.5], ["Rh", "4i", 0, 0.5, 0.2578], ["Ga", "1b", 0, 0, 0.5], ["Sn", "1c", 0.5, 0.5, 0]], "relaxed_in": "r²SCAN", "starting_structure": "a calculated one from the Open Quantum Materials Database"}, "ground_state": {"method": "r²SCAN", "program": "dft", "energy_above_hull_meV_per_atom": 0, "magnetic_order": "none"}, "notes_on_the_results": {"notes": ["By Löwdin's projections, Ga's p orbital along the axis of Vzz holds 0.86 electrons, and the two across it 0.84 each on average. These counts move charge from anions to cations, so they compare only between sites with like neighbours, and to about 0.03 electron. In our tests an imbalance of under 0.2 electron followed the gradient poorly.", "At Mg1, Mg2, Rh and Sn, a coarser mesh of k-points may change the gradient by up to a quarter, or by 0.04 × 10²¹ V/m² where it is small."]}, "run_times": {"this_property": ["r²SCAN single point with electric field gradients (8 atoms, 3,380 k-points): 12 s on 16 vCPUs (AMD EPYC).", "r²SCAN single point with electric field gradients (8 atoms, 1,694 k-points): 23 s on 4 vCPUs (AMD EPYC).", "r²SCAN single point (8 atoms, 720 k-points): 21 s on 4 vCPUs (AMD EPYC).", "Together these used 6.1 vCPU-minutes."]}}